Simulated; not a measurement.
{"material": "amorphous Zr₀.₉Al₀.₁O₁.₉₅ on AlGaAs₂", "family": "amorphous insulators on silicon, germanium and other cubic channels", "design": {"channel": "AlGaAs2", "host": "Zr", "guest": "Al", "share": 0.1, "nitrogen": 0}, "what": "one cell of amorphous Zr₀.₉Al₀.₁O₁.₉₅", "formula": "Al4Zr31O68", "method": "Quenched from the melt with the learned potential PET-MAD, which also gave the vibrations, and relaxed with its cell in r²SCAN (our DFT code). The gap with vibrations is from one snapshot, so its difference from the gap at rest is noisy. A gap is at Γ. It passes over one filled level for every 20 anions, and up to as many empty ones that are spread over fewer than ten atoms. The optical permittivity is from r²SCAN in VASP.", "check_against_measurements": {"summary": "This method failed its check, against internal photoemission from one group on 12 channels and photoemission from seven groups on silicon. Between channels, a change in the insulator's conduction edge over the channel's valence edge was 0.68 eV off (root mean square), where 0.5 was allowed and predicting no change gives 0.70. A change of insulator was 0.69 eV off for electrons, against 0.64, and 0.87 for holes, against 0.92. Without silica, both were about twice as far off as predicting no change. Against internal photoemission, the conduction edges of insulators other than silica lay 0.5 eV too low on silicon, on average, and 0.5 eV too high on germanium. Barriers for holes were 0.7 eV too high on average, and Al₂O₃'s and HfO₂'s on silicon 0.9 to 2.3 eV too high. Nine of the alloy channels weren't compared, SiGe among them. The channel's gap, which the barrier for electrons subtracts, is unchecked, as are the density, the permittivity and the bonds.", "properties": {}}, "caveats": ["By our own rule, a cell is partly crystallised if its cations' strongest Bragg peak is over half a perfect crystal's. Glassy ones have 0.15 to 0.4 of it, and some lie between.", "The hybrid's gaps of these glasses can miss those of real films by about 2 eV either way. Silica's is 9.9 eV against a measured 8.9 (Afanas'ev and Stesmans, 2000)."], "quench_ps": 14.1, "partly_crystallised": false, "density_g_cm3": 5.002, "optical_permittivity_zz": 4.272, "gap_ev": {"r2scan": 4.23, "hse06": 5.308, "dielectric_dependent_pbe0": 5.923, "dielectric_dependent_pbe0_with_vibrations": 5.765}, "cations": {"Al": {"anions_around": 5.0, "median_bond_angstrom": 1.843}, "Zr": {"anions_around": 6.774, "median_bond_angstrom": 2.142}}, "largest_force_left_ev_angstrom": 0.037, "structure_from_learned_potential": {"lattice_angstrom": [[11.002, 0.0, 0.0], [0.0, 11.002, 0.0], [0.0, 0.0, 11.002]], "sites_fractional": [["Al", 0.2956, 0.265, 0.4013], ["O", 0.3621, 0.3084, 0.556], ["Zr", 0.1856, 0.2829, 0.005], ["Zr", 0.3702, 0.9893, 0.3768], ["Zr", 0.5989, 0.2102, 0.2615], ["Zr", 0.5021, 0.1913, 0.9964], ["O", 0.6568, 0.9151, 0.8508], ["O", 0.3023, 0.9246, 0.2186], ["O", 0.5292, 0.3259, 0.1342], ["O", 0.7159, 0.0952, 0.6777], ["O", 0.2444, 0.8811, 0.4529], ["O", 0.3969, 0.8734, 0.708], ["Zr", 0.1172, 0.7599, 0.3539], ["O", 0.4024, 0.5545, 0.9817], ["Zr", 0.2265, 0.8558, 0.636], ["O", 0.8849, 0.3028, 0.0709], ["O", 0.3145, 0.8017, 0.966], ["Zr", 0.5263, 0.998, 0.7414], ["O", 0.9281, 0.0827, 0.3591], ["Zr", 0.922, 0.2471, 0.2445], ["Al", 0.7893, 0.6231, 0.7797], ["Zr", 0.3178, 0.515, 0.5232], ["O", 0.5994, 0.5702, 0.1053], ["O", 0.6598, 0.692, 0.4552], ["O", 0.7583, 0.1613, 0.1979], ["O", 0.3403, 0.41, 0.3334], ["Zr", 0.3277, 0.6606, 0.8547], ["O", 0.0586, 0.7646, 0.5364], ["O", 0.8858, 0.5505, 0.5256], ["O", 0.4838, 0.0316, 0.5452], ["O", 0.5378, 0.3854, 0.8491], ["Zr", 0.8618, 0.1297, 0.9886], ["O", 0.8919, 0.5536, 0.0522], ["O", 0.0801, 0.6345, 0.216], ["Zr", 0.9906, 0.3911, 0.4993], ["Zr", 0.8735, 0.9335, 0.2302], ["O", 0.4488, 0.0324, 0.909], ["O", 0.2648, 0.0971, 0.0633], ["O", 0.9258, 0.7533, 0.3458], ["Zr", 0.5308, 0.7, 0.6152], ["Zr", 0.0371, 0.6321, 0.666], ["O", 0.861, 0.7525, 0.6942], ["Zr", 0.1525, 0.0624, 0.1967], ["O", 0.5002, 0.6735, 0.8011], ["O", 0.5171, 0.8782, 0.3566], ["Zr", 0.158, 0.4652, 0.2651], ["O", 0.9682, 0.0805, 0.1399], ["O", 0.68, 0.5927, 0.6641], ["O", 0.4492, 0.6309, 0.2717], ["O", 0.9184, 0.0232, 0.8338], ["Zr", 0.8883, 0.6043, 0.2157], ["Zr", 0.4008, 0.9264, 0.0594], ["O", 0.5586, 0.8268, 0.0909], ["O", 0.439, 0.1753, 0.3714], ["O", 0.2078, 0.5988, 0.3964], ["O", 0.6748, 0.1791, 0.9352], ["O", 0.724, 0.6978, 0.9095], ["Zr", 0.8408, 0.1307, 0.5126], ["O", 0.2567, 0.4383, 0.1179], ["O", 0.7318, 0.5514, 0.3039], ["O", 0.227, 0.1197, 0.356], ["Zr", 0.3653, 0.3292, 0.7603], ["Zr", 0.5887, 0.5568, 0.9267], ["O", 0.51, 0.0849, 0.1454], ["O", 0.1031, 0.4233, 0.9285], ["O", 0.7776, 0.7597, 0.1597], ["O", 0.1456, 0.3388, 0.42], ["O", 0.8724, 0.2652, 0.8298], ["O", 0.1203, 0.4901, 0.6], ["Zr", 0.8015, 0.9322, 0.7379], ["O", 0.0612, 0.8977, 0.2353], ["Zr", 0.8285, 0.7748, 0.5005], ["Al", 0.7029, 0.8287, 0.0098], ["O", 0.9748, 0.2304, 0.6055], ["Zr", 0.6074, 0.712, 0.2557], ["O", 0.1106, 0.2605, 0.1856], ["Zr", 0.9255, 0.4253, 0.9326], ["O", 0.0513, 0.169, 0.9434], ["O", 0.3469, 0.6892, 0.5789], ["O", 0.7989, 0.9552, 0.052], ["Zr", 0.5388, 0.2218, 0.5346], ["O", 0.17, 0.7203, 0.7578], ["O", 0.6651, 0.1114, 0.4323], ["Zr", 0.4328, 0.4866, 0.1634], ["O", 0.8463, 0.2974, 0.4174], ["O", 0.2047, 0.2466, 0.7778], ["O", 0.3585, 0.2911, 0.9448], ["O", 0.5976, 0.3455, 0.3916], ["O", 0.6822, 0.3322, 0.6039], ["O", 0.9717, 0.4371, 0.295], ["O", 0.6405, 0.8671, 0.6047], ["Al", 0.6183, 0.9518, 0.4608], ["O", 0.3278, 0.4994, 0.7242], ["O", 0.5052, 0.5299, 0.5253], ["Zr", 0.6862, 0.4923, 0.4797], ["O", 0.5044, 0.1943, 0.7259], ["O", 0.143, 0.0023, 0.6915], ["O", 0.8754, 0.9509, 0.5647], ["Zr", 0.6918, 0.295, 0.7849], ["O", 0.7445, 0.4662, 0.8587], ["O", 0.9362, 0.5578, 0.7929], ["Zr", 0.0559, 0.147, 0.7597], ["O", 0.749, 0.8974, 0.3724]]}, "structure_after_r2scan": {"lattice_angstrom": [[11.202, 0.079, -0.117], [0.079, 10.736, -0.14], [-0.117, -0.14, 11.111]], "sites_fractional": [["Al", 0.2948, 0.2628, 0.4004], ["O", 0.3589, 0.3034, 0.5547], ["Zr", 0.1896, 0.2812, 0.0084], ["Zr", 0.3665, 0.9845, 0.3789], ["Zr", 0.5948, 0.2059, 0.2605], ["Zr", 0.5174, 0.2065, 0.9882], ["O", 0.6589, 0.9168, 0.8447], ["O", 0.3075, 0.9286, 0.2152], ["O", 0.5331, 0.3319, 0.1367], ["O", 0.7216, 0.1035, 0.6757], ["O", 0.2452, 0.8772, 0.454], ["O", 0.3971, 0.8751, 0.7092], ["Zr", 0.1134, 0.7591, 0.3623], ["O", 0.4069, 0.5575, 0.9826], ["Zr", 0.2253, 0.854, 0.6364], ["O", 0.8837, 0.3016, 0.0705], ["O", 0.3248, 0.8094, 0.9595], ["Zr", 0.5248, 0.9974, 0.7405], ["O", 0.9166, 0.0816, 0.3599], ["Zr", 0.9159, 0.2478, 0.2438], ["Al", 0.7879, 0.6211, 0.7792], ["Zr", 0.3146, 0.5103, 0.5262], ["O", 0.6022, 0.5733, 0.1084], ["O", 0.6461, 0.6864, 0.4545], ["O", 0.7545, 0.1661, 0.2006], ["O", 0.338, 0.4085, 0.3344], ["Zr", 0.3351, 0.6621, 0.8514], ["O", 0.0674, 0.7656, 0.545], ["O", 0.8875, 0.559, 0.5241], ["O", 0.4847, 0.0319, 0.544], ["O", 0.5463, 0.3728, 0.8679], ["Zr", 0.8687, 0.1252, 0.9855], ["O", 0.8874, 0.5554, 0.0533], ["O", 0.0767, 0.631, 0.221], ["Zr", 0.9933, 0.3952, 0.4973], ["Zr", 0.8747, 0.9315, 0.2327], ["O", 0.4536, 0.0424, 0.9061], ["O", 0.258, 0.0928, 0.0604], ["O", 0.9256, 0.7561, 0.3526], ["Zr", 0.5298, 0.6955, 0.6156], ["Zr", 0.0353, 0.6389, 0.6756], ["O", 0.8609, 0.7524, 0.6948], ["Zr", 0.1526, 0.0603, 0.1952], ["O", 0.5053, 0.6642, 0.7985], ["O", 0.5145, 0.8789, 0.3523], ["Zr", 0.159, 0.4606, 0.2653], ["O", 0.9682, 0.0806, 0.1434], ["O", 0.6869, 0.5956, 0.6553], ["O", 0.4546, 0.6372, 0.2716], ["O", 0.9203, 0.0186, 0.8297], ["Zr", 0.8886, 0.6036, 0.2182], ["Zr", 0.4043, 0.9396, 0.0569], ["O", 0.5637, 0.8345, 0.0884], ["O", 0.4362, 0.1714, 0.3675], ["O", 0.2067, 0.5972, 0.4005], ["O", 0.6862, 0.174, 0.9294], ["O", 0.723, 0.6971, 0.9098], ["Zr", 0.835, 0.1366, 0.5131], ["O", 0.2589, 0.4393, 0.1194], ["O", 0.7391, 0.5556, 0.3075], ["O", 0.224, 0.1175, 0.3571], ["Zr", 0.3601, 0.3202, 0.7624], ["Zr", 0.593, 0.5553, 0.9329], ["O", 0.5125, 0.0924, 0.1345], ["O", 0.0998, 0.4217, 0.935], ["O", 0.7799, 0.7605, 0.1595], ["O", 0.1491, 0.3417, 0.4228], ["O", 0.8767, 0.2635, 0.8267], ["O", 0.1167, 0.4939, 0.6042], ["Zr", 0.7984, 0.9339, 0.7329], ["O", 0.0612, 0.8969, 0.2404], ["Zr", 0.818, 0.762, 0.4993], ["Al", 0.7043, 0.8312, 0.01], ["O", 0.973, 0.2337, 0.6029], ["Zr", 0.6116, 0.7208, 0.2554], ["O", 0.1127, 0.2623, 0.1856], ["Zr", 0.9264, 0.4266, 0.9332], ["O", 0.0533, 0.1676, 0.944], ["O", 0.3452, 0.6858, 0.5869], ["O", 0.805, 0.9541, 0.0511], ["Zr", 0.5352, 0.2239, 0.5321], ["O", 0.1737, 0.7222, 0.7626], ["O", 0.6618, 0.1094, 0.431], ["Zr", 0.4323, 0.4932, 0.1626], ["O", 0.8413, 0.3052, 0.4189], ["O", 0.2017, 0.2455, 0.7739], ["O", 0.3576, 0.2871, 0.944], ["O", 0.5914, 0.3467, 0.3902], ["O", 0.6801, 0.3311, 0.6022], ["O", 0.9731, 0.4351, 0.2986], ["O", 0.6385, 0.8668, 0.6026], ["Al", 0.6162, 0.9488, 0.4588], ["O", 0.3277, 0.4933, 0.7277], ["O", 0.5011, 0.5228, 0.5315], ["Zr", 0.6841, 0.488, 0.4763], ["O", 0.5069, 0.1969, 0.7214], ["O", 0.1383, 0.0027, 0.6899], ["O", 0.8619, 0.9475, 0.5579], ["Zr", 0.6977, 0.2897, 0.7813], ["O", 0.7446, 0.467, 0.8515], ["O", 0.9355, 0.5581, 0.7956], ["Zr", 0.051, 0.15, 0.7602], ["O", 0.737, 0.8816, 0.3655]]}, "run_times": ["r²SCAN and HSE06 on the channel's crystal in our DFT code (8 atoms): 41 s on 16 vCPUs (AMD EPYC).", "melt, quench and vibrations of the glass with PET-MAD, 6 runs (103 atoms): 2,084 to 2,220 s each on 4 vCPUs (AMD EPYC).", "r²SCAN relaxation of the glass in our DFT code, 6 runs (103 atoms): 127 to 911 s each on 16 vCPUs (AMD EPYC, Intel Xeon).", "levels of the glass in our DFT code, once with HSE06 and twice with dielectric-dependent PBE0, 6 runs (103 atoms): 203 to 425 s each on 16 vCPUs (AMD EPYC, Intel Xeon).", "melt and quench of the insulator on the channel with PET-MAD, 10 runs (227 atoms): 588 to 1,374 s each on 16 vCPUs (AMD EPYC, Intel Xeon).", "r²SCAN relaxation of the stack in our DFT code, 10 runs (227 atoms): 173 to 424 s each on 16 vCPUs (AMD EPYC, Intel Xeon)."]}